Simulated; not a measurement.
{"formula": "Ca3In2P4", "space_group": "Pnnm", "property": "phonon spectrum", "method": {"name": "harmonic phonons by finite displacements in r²SCAN", "program": "The DFT code for the forces and phonopy 4.13 for the interpolation, with our own scripts for the force constants and sums", "known_error": "In our tests of r²SCAN on insulators without moments, the highest optical frequency at Γ, without any longitudinal shift, was typically 1.3% from the measured one (91 crystals) and the entropy at 298 K 1.2% (62), with nine in ten within about 6 and 4%, but one soft polar mode was 30% too low."}, "notes": ["The force constants are from frozen waves at 8 distinct wavevectors, on a superlattice that is at least 8 Å across.", "The LO–TO splitting is from Born charges and ε∞ found by perturbation theory with r²SCAN.", "The optical frequencies at Γ are without the shift of the longitudinal modes.", "On a superlattice under 10 Å across the displacements may be off by 5% or more, since it has few of the long waves on which they rest.", "The sums over the modes are given whether or not the crystal survives to each temperature, and leave out anharmonicity and thermal expansion.", "An instability between the calculated wavevectors could be missed, as could a weak one to a uniform strain.", "The Debye temperature is that of a Debye spectrum with the same mean frequency, and can lie far from the usual one, which rests on the sound waves.", "The dispersion's lines are in the reciprocal axes of the conventional cell, and run from Γ up to the wave that doubles the primitive cell. A point with * is interpolated, which is least sure for the lowest branches, and can make a real mode imaginary. At ζ = 0 the longitudinal modes have their shift for that direction. On a superlattice under 10 Å across, a low mode with * can be off by half or more, as one was in our test of HfVGe.", "Wavevectors q are in the reciprocal axes of the conventional cell.", "The remaining notes are on the crystal's structure and ground state.", "The gap in r²SCAN is typically 20 to 30% too narrow, by our tests."], "caution": "The crystal's structure or ground state is in some doubt; see the notes after the results.", "structure": {"cell": {"a": 6.523, "b": 15.802, "c": 4.188}, "sites": [["Ca", "2a", 0, 0, 0], ["Ca", "4g", 0.2711, 0.1953, 0], ["In", "4g", 0.1374, 0.4116, 0], ["P", "4g", 0.2363, 0.8283, 0], ["P", "4g", 0.2528, 0.569, 0]], "relaxed_in": "r²SCAN", "starting_structure": "a calculated one from the Alexandria database"}, "values": {"has_imaginary_modes": false, "highest_frequency_cm-1": 348, "optical_frequencies_at_gamma_cm-1": [44, 64, 64, 70, 73, 77, 91, 96, 99, 104, 105, 107, 120, 126, 129, 130, 137, 140, 145, 152, 152, 153, 156, 164, 169, 175, 194, 194, 196, 233, 235, 237, 237, 252, 264, 265, 268, 269, 271, 272, 274, 277, 279, 288, 288, 297, 311, 313, 316, 325, 336], "highest_longitudinal_frequency_at_gamma_cm-1": 348, "frequencies_at_zone_boundary_cm-1": {"q = (0, 1/2, 0)": [28, 28, 37, 37, 55, 55, 76, 76, 76, 76, 100, 100, 103, 103, 116, 116, 123, 123, 133, 133, 145, 145, 154, 154, 158, 158, 172, 172, 174, 174, 199, 199, 234, 234, 240, 240, 265, 265, 267, 267, 271, 271, 276, 276, 282, 282, 292, 292, 308, 308, 319, 319, 338, 338], "q = (1/2, 0, 0)": [53, 53, 67, 67, 70, 70, 76, 76, 80, 80, 106, 106, 111, 111, 111, 111, 122, 122, 139, 139, 154, 154, 154, 154, 165, 165, 172, 172, 177, 177, 203, 203, 232, 232, 238, 238, 257, 257, 263, 263, 273, 273, 274, 274, 279, 279, 290, 290, 303, 303, 324, 324, 331, 331], "q = (1/2, 1/2, 0)": [53, 53, 68, 68, 68, 68, 75, 75, 89, 89, 101, 101, 111, 111, 114, 114, 116, 116, 139, 139, 150, 150, 162, 162, 165, 165, 172, 172, 173, 173, 205, 205, 231, 231, 238, 238, 259, 259, 263, 263, 273, 273, 273, 273, 279, 279, 291, 291, 303, 303, 325, 325, 330, 330], "q = (1/2, 0, 1/2)": [64, 64, 78, 78, 88, 88, 89, 89, 98, 98, 113, 113, 114, 114, 128, 128, 147, 147, 150, 150, 152, 152, 167, 167, 170, 170, 179, 179, 195, 195, 201, 201, 227, 227, 252, 252, 254, 254, 268, 268, 280, 280, 286, 286, 291, 291, 297, 297, 297, 297, 308, 308, 315, 315], "q = (1/2, 1/2, 1/2)": [65, 65, 80, 80, 84, 84, 92, 92, 96, 96, 113, 113, 117, 117, 125, 125, 145, 145, 151, 151, 156, 156, 167, 167, 170, 170, 182, 182, 185, 185, 207, 207, 226, 226, 252, 252, 255, 255, 268, 268, 280, 280, 285, 285, 291, 291, 297, 297, 297, 297, 308, 308, 315, 315], "q = (0, 0, 1/2)": [76, 76, 83, 83, 89, 89, 92, 92, 112, 112, 112, 112, 114, 114, 117, 117, 141, 141, 147, 147, 151, 151, 168, 168, 172, 172, 175, 175, 178, 178, 196, 196, 216, 216, 248, 248, 252, 252, 267, 267, 280, 280, 281, 281, 289, 289, 290, 290, 308, 308, 315, 315, 317, 317], "q = (0, 1/2, 1/2)": [76, 76, 81, 81, 91, 91, 92, 92, 109, 109, 113, 113, 116, 116, 116, 116, 140, 140, 148, 148, 151, 151, 168, 168, 172, 172, 178, 178, 182, 182, 191, 191, 216, 216, 247, 247, 253, 253, 267, 267, 280, 280, 282, 282, 289, 289, 290, 290, 308, 308, 315, 315, 317, 317]}, "dispersion_cm-1": {"(ζ, 0, 0)": {"ζ = 0": [0, 0, 0, 44, 64, 64, 70, 77, 84, 96, 96, 99, 104, 105, 107, 120, 126, 129, 130, 137, 145, 148, 151, 152, 156, 157, 169, 175, 191, 194, 194, 196, 233, 235, 237, 237, 252, 264, 265, 269, 271, 272, 274, 277, 277, 279, 288, 297, 309, 311, 313, 316, 325, 348], "ζ = 1/4*": [33, 40, 50, 55, 63, 69, 69, 77, 85, 87, 100, 103, 104, 111, 114, 114, 120, 126, 135, 139, 146, 154, 155, 156, 157, 160, 170, 174, 186, 186, 196, 204, 231, 235, 236, 237, 253, 262, 264, 266, 271, 273, 274, 276, 278, 280, 289, 294, 302, 306, 316, 322, 331, 340], "ζ = 1/2": [53, 53, 67, 67, 70, 70, 76, 76, 80, 80, 106, 106, 111, 111, 111, 111, 122, 122, 139, 139, 154, 154, 154, 154, 165, 165, 172, 172, 177, 177, 203, 203, 232, 232, 238, 238, 257, 257, 263, 263, 273, 273, 274, 274, 279, 279, 290, 290, 303, 303, 324, 324, 331, 331]}, "(0, ζ, 0)": {"ζ = 0": [0, 0, 0, 44, 64, 64, 70, 73, 77, 91, 96, 99, 104, 105, 107, 120, 126, 129, 130, 137, 139, 145, 152, 153, 156, 158, 164, 169, 175, 194, 195, 196, 233, 235, 237, 240, 264, 265, 268, 269, 271, 272, 274, 277, 278, 288, 288, 297, 300, 311, 316, 325, 336, 339], "ζ = 1/4*": [15, 19, 29, 39, 52, 71, 72, 72, 77, 83, 97, 101, 103, 104, 110, 121, 123, 125, 131, 135, 143, 145, 152, 155, 155, 158, 166, 170, 174, 185, 196, 201, 233, 235, 238, 240, 264, 266, 267, 268, 271, 272, 275, 277, 279, 285, 290, 294, 304, 310, 316, 323, 337, 339], "ζ = 1/2": [28, 28, 37, 37, 55, 55, 76, 76, 76, 76, 100, 100, 103, 103, 116, 116, 123, 123, 133, 133, 145, 145, 154, 154, 158, 158, 172, 172, 174, 174, 199, 199, 234, 234, 240, 240, 265, 265, 267, 267, 271, 271, 276, 276, 282, 282, 292, 292, 308, 308, 319, 319, 338, 338]}, "(0, 0, ζ)": {"ζ = 0": [0, 0, 0, 44, 64, 64, 70, 73, 77, 91, 96, 99, 104, 105, 107, 120, 126, 129, 130, 137, 139, 145, 151, 152, 153, 156, 164, 171, 175, 194, 194, 196, 233, 235, 237, 237, 252, 264, 265, 268, 270, 272, 274, 277, 279, 288, 288, 297, 311, 313, 316, 325, 336, 345], "ζ = 1/4*": [57, 61, 64, 65, 78, 78, 79, 90, 96, 102, 105, 107, 108, 109, 111, 120, 144, 144, 145, 147, 148, 152, 153, 155, 162, 163, 168, 171, 178, 190, 198, 198, 206, 210, 250, 253, 256, 258, 261, 267, 273, 274, 280, 282, 289, 291, 296, 296, 302, 304, 315, 315, 317, 336], "ζ = 1/2": [76, 76, 83, 83, 89, 89, 92, 92, 112, 112, 112, 112, 114, 114, 117, 117, 141, 141, 147, 147, 151, 151, 168, 168, 172, 172, 175, 175, 178, 178, 196, 196, 216, 216, 248, 248, 252, 252, 267, 267, 280, 280, 281, 281, 289, 289, 290, 290, 308, 308, 315, 315, 317, 317]}}, "density_of_states": {"bin_width_cm-1": 20, "percent_of_modes": [0, 1, 2, 7, 8, 11, 3, 12, 9, 5, 4, 2, 6, 9, 11, 7, 2, 0]}, "mean_frequency_cm-1": 189, "mean_frequency_by_element_cm-1": {"Ca": 165, "In": 122, "P": 240}, "debye_temperature_of_the_mean_frequency_K": 362, "widest_gap_cm-1": 0, "zero_point_energy_meV_per_atom": 35.1, "vibrational_free_energy_meV_per_atom": {"50 K": 35, "100 K": 31, "200 K": 14, "298 K": -13, "600 K": -140, "1000 K": -367}, "vibrational_entropy_J_per_K_mol_atoms": {"50 K": 2.9, "100 K": 9.9, "200 K": 22.4, "298 K": 31.2, "600 K": 47.9, "1000 K": 60.5}, "isochoric_heat_capacity_J_per_K_mol_atoms": {"50 K": 6.2, "100 K": 14.3, "200 K": 21.0, "298 K": 23.0, "600 K": 24.4, "1000 K": 24.8}, "isochoric_specific_heat_at_298_K_J_per_g_K": 0.437, "mean_on_site_force_constant_N_per_m": {"Ca": 73, "In": 131, "P": 115}, "rms_displacement_along_one_axis_at_298_K_Å": {"Ca": 0.109, "In": 0.091, "P": 0.093}, "rms_displacement_along_one_axis_at_0_K_Å": {"Ca": 0.055, "In": 0.039, "P": 0.052}, "rms_displacement_by_axis_at_298_K_Å": {"Ca": {"a": 0.134, "b": 0.098, "c": 0.093}, "In": {"a": 0.096, "b": 0.086, "c": 0.092}, "P": {"a": 0.106, "b": 0.087, "c": 0.083}}}, "ground_state": {"method": "r²SCAN", "program": "dft", "energy_above_hull_meV_per_atom": 0, "magnetic_order": "none"}, "notes_on_the_results": {"notes": ["The zone's boundary is listed only where a wave doubles the cell. The softest mode there has 52% of its kinetic energy on In, 26% on P and 22% on Ca, and moves the atoms mostly along a.", "The spectrum has no gap wider than 6 cm⁻¹.", "The remaining notes are on the crystal's structure and ground state.", "Learned potentials relaxed some other structures of this formula and put them higher, and DFT didn't calculate them, so one may still be lower."]}, "run_times": {"this_property": ["r²SCAN single point (18 atoms, 64 k-points): 31 s on 4 vCPUs (AMD EPYC).", "r²SCAN single point, 78 runs: from 10 s (18 atoms, 64 k-points) to 39 s (36 atoms, 32 k-points) on 16 vCPUs (AMD EPYC), summing to 33 min.", "r²SCAN DFPT permittivity and Born charges with their ground state (18 atoms, 48 k-points, 231-point k-mesh for the density and further k-points of its own for the field's response): 2.5 min on 16 vCPUs (AMD EPYC).", "phonopy, phonon spectrum and thermal properties from given force constants (18 atoms): 4 s on 4 vCPUs (AMD EPYC).", "phonopy, phonon density of states from given force constants (18 atoms): 2 s on 4 vCPUs (AMD EPYC).", "phonopy, phonon dispersion from given force constants (18 atoms): 2 s on 4 vCPUs (AMD EPYC).", "Together these used 9.5 vCPU-hours."]}}